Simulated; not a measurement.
{"series": "Core levels of the products of the adsorption of the halogens on Si(100)-(2×1), with one OH and one H on each dimer, and every OH on the same side of the row", "what_changes": "the halogen", "about": "These values are gathered from the members' own records, and the series may have further members that aren't given here. A pair of members is compared in the methods that have both. The methods disagree on it if two put it in opposite orders, each by more than any stated margin, and it's otherwise too close to tell if one is within that margin. Signs are counted likewise. A percentage is null where the mean size is within the margin. Agreement between methods doesn't show that they're right.", "quantities": [{"quantity": "shift of the named atom's line from the free molecule's, in eV", "methods_and_checks": ["Plane-wave PAW DFT in VASP 6.6.1, as the difference of total energies with and without a core hole, corrected on a surface for the hole's periodic images. Each functional takes the same structure, which r²SCAN+rVV10 in our DFT code relaxed, mostly from a learned potential's proposal. Each element's binding energies are tied to one measured line, so the functionals' agreement on their size shows little, and it's their changes between members that test them. The runs have a frozen core, and on our test molecules r²SCAN's 2p shifts of Al, Si, P and S were on average 6 to 7% larger than all-electron PySCF's, by up to 0.6 eV, and some metals' were off by as large a share or more. A small shift whose initial- and final-state parts nearly cancel can be off by a larger one. A member with unlike atoms of an element gives the sort that its note names. Unless the quantity names an element, that atom can be of another element from one member to the next, as the one that binds comes first. Outside metals each face has its own zero, its vacuum level, so a change of binding energy between faces includes that of their potentials, and spectra wouldn't show it as it stands. Members can differ in their site and coverage, and their own records have the known errors."], "members": [{"member": "F2", "note": "1s of F, bonded to Si of the surface; counted from free F2's F bonded to F", "r²SCAN": -6.69, "HSE06": -6.74, "PBEsol": -6.84}, {"member": "Cl2", "note": "2p3/2 of Cl, bonded to Si of the surface; counted from free Cl2's Cl bonded to Cl", "r²SCAN": -4.12, "HSE06": -4.11, "PBEsol": -4.17}, {"member": "Br2", "note": "3d5/2 of Br, bonded to Si of the surface; counted from free Br2's Br bonded to Br; its sort is unchecked against measurements", "r²SCAN": -3.49, "HSE06": -3.47, "PBEsol": -3.54}], "agreement": {"margin": 0.1, "all methods": {"on_each_member's_sign": {"agree": 3, "disagree": 0}, "on_each_pair's_order": {"agree": 3, "disagree": 0}}, "HSE06 against r²SCAN": {"on_each_member's_sign": {"agree": 3, "disagree": 0}, "on_each_pair's_order": {"agree": 3, "disagree": 0}, "mean_difference": -0.00667, "mean_absolute_difference_as_percent_of_the_mean_size": 0.6, "mean_absolute_difference_in_changes_between_members_as_percent_of_their_mean_size": 2.2}, "PBEsol against r²SCAN": {"on_each_member's_sign": {"agree": 3, "disagree": 0}, "on_each_pair's_order": {"agree": 3, "disagree": 0}, "mean_difference": -0.0833, "mean_absolute_difference_as_percent_of_the_mean_size": 1.7, "mean_absolute_difference_in_changes_between_members_as_percent_of_their_mean_size": 3.1}}}, {"quantity": "shift from the substrate's own line, of a surface atom that the species has changed, in eV", "methods_and_checks": ["Plane-wave PAW DFT in VASP 6.6.1, as the difference of total energies with and without a core hole, corrected on a surface for the hole's periodic images. Each functional takes the same structure, which r²SCAN+rVV10 in our DFT code relaxed, mostly from a learned potential's proposal. Each element's binding energies are tied to one measured line, so the functionals' agreement on their size shows little, and it's their changes between members that test them. The runs have a frozen core, and on our test molecules r²SCAN's 2p shifts of Al, Si, P and S were on average 6 to 7% larger than all-electron PySCF's, by up to 0.6 eV, and some metals' were off by as large a share or more. A small shift whose initial- and final-state parts nearly cancel can be off by a larger one. A member with unlike atoms of an element gives the sort that its note names. Unless the quantity names an element, that atom can be of another element from one member to the next, as the one that binds comes first. Outside metals each face has its own zero, its vacuum level, so a change of binding energy between faces includes that of their potentials, and spectra wouldn't show it as it stands. Members can differ in their site and coverage, and their own records have the known errors."], "members": [{"member": "F2", "note": "2p3/2 of surface Si bonded to H and 2 Si, and to F of the species", "r²SCAN": 1.33, "HSE06": 1.32, "PBEsol": 1.16}, {"member": "Cl2", "note": "2p3/2 of surface Si bonded to O and 2 Si, and to Cl of the species", "r²SCAN": 1.85, "HSE06": 1.84, "PBEsol": 1.65}, {"member": "Br2", "note": "2p3/2 of surface Si bonded to O and 2 Si, and to Br of the species; its sort is unchecked against measurements", "r²SCAN": 1.74, "HSE06": 1.74, "PBEsol": 1.55}], "agreement": {"margin": 0.1, "all methods": {"on_each_member's_sign": {"agree": 3, "disagree": 0}, "on_each_pair's_order": {"agree": 2, "disagree": 0, "too_close_to_tell": 1}}, "HSE06 against r²SCAN": {"on_each_member's_sign": {"agree": 3, "disagree": 0}, "on_each_pair's_order": {"agree": 2, "disagree": 0, "too_close_to_tell": 1}, "mean_difference": -0.00667, "mean_absolute_difference_as_percent_of_the_mean_size": 0.4, "mean_absolute_difference_in_changes_between_members_as_percent_of_their_mean_size": 1.9}, "PBEsol against r²SCAN": {"on_each_member's_sign": {"agree": 3, "disagree": 0}, "on_each_pair's_order": {"agree": 2, "disagree": 0, "too_close_to_tell": 1}, "mean_difference": -0.187, "mean_absolute_difference_as_percent_of_the_mean_size": 11.4, "mean_absolute_difference_in_changes_between_members_as_percent_of_their_mean_size": 5.8}}}]}